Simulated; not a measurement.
{"formula": "Cr3MnRh12", "space_group": "P4/mmm", "property": "electric field gradients and quadrupole couplings", "method": {"name": "r²SCAN", "program": "dft", "known_error": "In our tests on 74 crystals, none a known magnet or with a U, 83 quadrupole couplings lay typically 10% from the measured ones, but small ones can be far off, and in four salts with nearly degenerate d orbitals Fe's Mössbauer splittings were mostly 1.6 to 3 times too large."}, "notes": ["The gradients are those of the magnetic state, whose order, uneven filling of the orbitals or slight distortion can give a site a gradient or an asymmetry that the structure's symmetry forbids.", "The remaining notes are on the crystal's structure and ground state.", "r²SCAN puts the magnetic metals Cr, Fe and Co too low in energy beside many of their compounds, so one that has been made can seem unstable, most of all where that element is among its competing phases.", "r²SCAN can give a metal moments that are too large, or that the real one lacks, and can choose the wrong order."], "caution": "Some of these results are doubtful; see the notes after them.", "values": {"sites": null}, "structure": {"cell": {"a": 3.789, "c": 15.172}, "sites": [["Cr", "1a", 0, 0, 0], ["Cr", "2g", 0, 0, 0.2499], ["Mn", "1b", 0, 0, 0.5], ["Rh", "1c", 0.5, 0.5, 0], ["Rh", "1d", 0.5, 0.5, 0.5], ["Rh", "2h", 0.5, 0.5, 0.2493], ["Rh", "4i", 0, 0.5, 0.1248], ["Rh", "4i", 0, 0.5, 0.3732]], "relaxed_in": "r²SCAN", "starting_structure": "a calculated one from the Alexandria database"}, "ground_state": {"method": "r²SCAN", "program": "dft", "energy_above_hull_meV_per_atom": 4, "magnetic_order": "antiferromagnetic"}, "notes_on_the_results": {"notes": ["The gradients are for atoms at rest. Vzz is the tensor's principal value of largest size, in 10²¹ V/m², and η its asymmetry. C_Q is the size of eQVzz/h, for ⁵⁵Mn, which has spin 5/2 and Q = +330 mb (Stone, IAEA, INDC(NDS)-0833, 2021). A site's number counts its element's sites in the structure's order. None is given as a value, since a gradient at Mn didn't settle.", "The gradient at Mn didn't settle, since its Vzz of about −0.10 changes by 0.07 on a coarser mesh of k-points.", "Vzz at other sites: Cr1 +0.22, Cr2 −0.17, Rh1 −1.70, Rh2 −1.94, Rh3 −1.95, Rh4 −1.62, Rh5 −2.06. Vzz at Cr2 is unsure, since it changes much with the k-points.", "At another element's site that isn't called unsure, a coarser mesh of k-points may change the gradient by up to a quarter, or by 0.04 × 10²¹ V/m² where it is small."]}, "run_times": {"this_property": ["r²SCAN single point with electric field gradients, 2 runs (32 atoms, spin-polarised): 93 s (128 k-points) and 1.9 min (256 k-points) on 16 vCPUs (Intel Xeon)."]}}